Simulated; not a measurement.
{"film": "amorphous Ga₂O₃", "defect": "one N in place of an O", "series": "N atoms in place of O in amorphous Ga₂O₃, from site to site", "method": "Plane-wave PAW DFT in our DFT code, at the one k-point (¼, ¼, ¼) and at the film's own fixed lattice. r²SCAN found the structures, with the middle of a smooth cutoff at 330 eV in the searches and then at 540 eV. HSE06, DD-PBE0 and HISS are single points at those structures, at 510 eV. DD-PBE0 has 1/ε∞ = 0.307 of exact exchange, by the film's calculated ε∞, and HISS is a double range-separated hybrid. An even number of electrons was relaxed without spin, and then tested for a lower magnetic state in r²SCAN, but not in the hybrids. \"HSE06, relaxed\" is no single point, but has each structure converged again in HSE06. At each charge DFT relaxed starting structures about the site. Where a first round of those gave a form of the wanted sort, with an even number of electrons, a learned potential proposed more. The lowest form of that sort was taken, which needn't be the lowest in the cell. Where hops were searched, it then settled, step by step, into any lower minimum that it reaches with its charge kept, either over less than 0.2 eV or, if that minimum is no hop away, by a way no higher than its lowest hop. The film wasn't annealed about it. At −1 it's the ion N³⁻ at the chosen O's site, or within 2.5 Å of it. At 0 that N has one hole, and at +1 it's bonded to a neighbouring O, wherever the two then lie. A lone N with two holes, or one that is bonded to several O, wasn't searched. A single hole counts as trapped if two atoms have at least 0.45 of its spin in r²SCAN, by Hirshfeld's moments. r²SCAN tends to spread a hole, and to distort the film too little about it. It may find none where a hybrid would, and the hybrids' single points may bind one too weakly. That, or a missed form, would make the correlation energy U too low. A formation energy has the Fermi level at the same method's conduction edge, counts N from ½N₂ and O from ½O₂ at rest, and has Kumagai and Oba's correction for a charge's images. A level (q/q′) is the Fermi level at which those charges' lowest forms tie. Unless they say otherwise, levels are counted from the same method's conduction edge in the perfect cell, with its atoms at rest, so a positive one is in the band. The valence edge is that cell's highest filled level, and a level under it means that the holes would rather be in the band. Two charges' forms may lie at different places, and what is calculated from both then includes the energy of that move. The edges are from a 2×2×2 mesh through Γ. Electrons that spread over more than a quarter of the atoms are the band's, and give no value. Atoms' charges and spins, lengths and harmonic wavenumbers are r²SCAN's, the last with all but the defect's own atoms held. A free energy adds the ideal gases, those atoms' modes and an O₂'s spin states, less the chosen O's three modes for each O of the film that those atoms include or replace, and no other change in the film's vibrations or edges. To see whether the glass itself had relaxed, each of r²SCAN's forms was undone and relaxed, which can miss a gain. A form one hop away wasn't, and may include one. It's the end of a hop that was recorded, and others may end lower. In, Ga and Zn count as bonded to O, F or N within 2.65, 2.35 and 2.5 Å, and to Cl within 0.35 more. Two anions are bonded within 2.1 Å, or 2.3 with Cl. A metal's count of O leaves out an added O₂. Its bond to O is broken or made if it passes that length by 0.15 Å on both sides. Coordinates are in Å from the middle of the defect's anions, or from the O that has most of a lone hole, as are a form's distances to the chosen site and to other forms. The film's change leaves out any atom that is added or taken out, with its bonds.", "film's_making": "The film is modelled by 8 cubic, periodic and stoichiometric cells of 180 atoms, with no surface and no hydrogen of their own. A learned potential cooled each from a melt, at 10 K/ps from 1,900 to 700 K, at no pressure. r²SCAN relaxed the cells to zero pressure, though a cube keeps a shear stress of about 1 GPa, and aged them: it put a vacancy (neutral, and +2) or a proton at each O, or a hydride beside each metal atom, relaxed, undid that and relaxed again, and kept any form that was over 0.04 eV lower with no O–O or metal–metal bond. A wider search can still find lower ones. A sputtered or ALD film isn't made so, and its structure may differ.", "known_errors": "At 30 sites of ten such defects in three compositions, r²SCAN's search was repeated with up to twice the starts and other random shakes. Of their 55 forms, 51 kept their energy within 0.05 eV. The other four differed by 0.3 to 0.5 eV (20 to 35% of r²SCAN's mean gap), two each way, so a search can miss a lower form. In cells four times as large, relaxed again in r²SCAN at the lower cutoff and with no new search, 55 formation energies moved by 0.13 eV, and 39 levels by 0.12 (root mean squares; both about 9% of that gap). Those of charged added O, of two holes and of two trapped electrons moved by up to 0.5. At the same structures, 16 r²SCAN levels differed in VASP by 0.04 eV, and 47 formation energies by 0.08 (root mean squares; 3 and 6% of that gap). From each method's conduction edge, 27 two-electron levels of added O, and of N, F or Cl in an O's place, lay on average 0.60 eV higher in r²SCAN than in the RPA with G₀W₀'s edge, and 0.42 higher in HSE06 (20 and 14% of G₀W₀'s gap). DD-PBE0's and HISS's differed from the RPA's by 2 and 4% of it (root mean squares).", "lab_check": "No energy or level of this defect in an amorphous film was compared with a measurement, so those and their trends with composition are unchecked. In crystals, the enthalpies of making Zn₃N₂, GaN and InN from their metals' oxides and N₂, with O₂ given off, were compared with measured ones, at 298 K and with r²SCAN's harmonic modes. HSE06's were 8% too low (0.39 eV for each N; a root mean square), which misses our bar of 0.2 eV, DD-PBE0's 8%, r²SCAN's 6% and HISS's 3%. HSE06's changes between metals were off by 22% of the measured changes, within our bar of 50%. In crystalline ZnO, the (0/−1) level's depth under the conduction edge was compared with a measured optical threshold. HSE06's was 45% too shallow (0.95 eV), which misses our bar of 0.3 eV, r²SCAN's 72%, DD-PBE0's 30% and HISS's 27%, though a threshold can overstate a level's depth. There HSE06 puts most of the neutral form's hole on N, as is observed. The level's change between oxides is unchecked. HSE06's gap of amorphous InGaZnO₄ is 21% under measured ones, and DD-PBE0's and HISS's are 8 to 9% over.", "cell": {"atoms": "Ga72 O108", "side_Å": 12.87, "film's_density_g/cm³": 5.26}, "site": "cell 5, site 112 (Ga3), an O that was chosen at random, apart from its cell's others", "that_O_in_the_perfect_film": {"its_metals_(and_how_many_O_each_has)": "Ga at 1.82 Å (4 O), Ga at 1.87 Å (5 O), Ga at 2.16 Å (5 O)", "Bader_charge_e": -1.32, "electron's_potential_energy_over_the_mean_at_O_eV": -0.09, "atoms_within_3.5_Å_of_it_xyz": "O 0.00 0.00 0.00; Ga -1.62 -0.49 0.69; Ga 1.12 1.49 -0.06; Ga -0.77 -0.17 -2.01; O -0.12 1.62 -1.93; O -2.30 -0.78 -1.01; O 0.70 -1.25 -2.50; O 1.83 1.40 1.76; O -1.49 -2.18 1.31; O 0.34 3.16 0.23; O -2.73 0.33 1.87; Ga -1.21 2.98 -0.93; Ga 0.04 -3.17 1.22; O 2.79 1.86 -0.83"}, "cell's_gap_eV": {"r²SCAN": 2.28, "HSE06": 3.43, "DD-PBE0": 4.73, "HISS": 4.48, "HSE06, relaxed": 3.5}, "calculated_static_permittivity_in_the_correction": 11.1, "charges": [{"charge": "+1", "starting_structures": "31", "it_is": "N bonded to an O", "bonds": ["O–N at 1.539 Å"], "its_anions": [{"atom": "O", "its_metals_(and_how_many_O_each_has)": "Ga at 1.91 Å (4 O), Ga at 2.01 Å (5 O)", "Bader_charge_e": -0.94}, {"atom": "N", "its_metals_(and_how_many_O_each_has)": "Ga at 1.85 Å (3 O), Ga at 1.88 Å (3 O)", "Bader_charge_e": -0.94}], "from_the_chosen_site_Å": 0.96, "film's_change": {"furthest_move": "O by 0.87 Å", "move_over_0.5_Å": "2 O", "bonds_broken": "1 Ga–O", "bonds_made": "1 Ga–O"}, "atoms_within_3.5_Å_xyz": "O -0.20 0.39 -0.63; N 0.20 -0.39 0.63; Ga 1.53 0.86 0.95; Ga -0.83 -1.11 -1.63; Ga -1.40 -1.12 1.30; Ga -0.99 2.16 -0.10; O -2.15 -1.54 -0.36; O 0.61 2.49 0.96; O 0.78 -2.03 -1.83; O -2.63 1.27 -0.88; O 3.04 1.23 -0.05; O 0.35 0.32 -3.27", "its_own_atoms'_wavenumbers_cm⁻¹": [824, 782, 554, 342, 319, 276], "highest_filled_Kohn–Sham_level,_where_it's_over_the_valence_edge_and_lies_at_the_defect,_from_the_conduction_edge_eV": {"HSE06": -3.27, "DD-PBE0": -4.55, "HISS": -4.3, "HSE06, relaxed": -3.15}, "formation_energy_eV": {"r²SCAN": 6.03, "HSE06": 6.15, "DD-PBE0": 6.69, "HISS": 6.62, "HSE06, relaxed": 6.18}, "of_which_the_images'_correction_in_r²SCAN_eV": 0.12, "to_add_for_a_free_energy_eV": {"against": "1 bar of N₂ and 0.2 bar of O₂", "100 °C": -0.06}}, {"charge": "0", "starting_structures": "7, of which 1 shared their charge with a band, or had no bond to hold it and 1 trapped their charge on other atoms", "its_anions": [{"atom": "N", "its_metals_(and_how_many_O_each_has)": "Ga at 1.88 Å (3 O), Ga at 1.89 Å (3 O), Ga at 2.13 Å (4 O)", "Bader_charge_e": -1.18, "spin": 0.75}], "atoms_with_at_least_0.1_of_the_hole's_spin": [{"atom": "N", "its_metals_(and_how_many_O_each_has)": "Ga at 1.88 Å (3 O), Ga at 1.89 Å (3 O), Ga at 2.13 Å (4 O)", "Bader_charge_e": -1.18, "spin": 0.75, "is_the_defect's_own_atom": true}], "from_the_chosen_site_Å": 0.07, "film's_change": {"furthest_move": "Ga by 0.09 Å"}, "atoms_within_3.5_Å_xyz": "N 0.00 0.00 0.00; Ga -1.65 -0.51 0.75; Ga 1.18 1.48 0.07; Ga -0.77 -0.27 -1.97; O -0.19 1.56 -1.87; O -2.34 -0.82 -0.96; O 0.69 -1.34 -2.50; O 1.87 1.40 1.87; O -1.51 -2.21 1.37; O 0.35 3.13 0.29; Ga -1.22 2.92 -0.85; O -2.77 0.29 1.94; O 2.82 1.85 -0.75; Ga 0.02 -3.21 1.28", "formation_energy_eV": {"r²SCAN": 4.56, "HSE06": 4.64, "DD-PBE0": 4.64, "HISS": 4.7, "HSE06, relaxed": 4.64}}, {"charge": "−1", "starting_structures": "23", "it_is": "a nitride ion", "its_anions": [{"atom": "N", "its_metals_(and_how_many_O_each_has)": "Ga at 1.91 Å (3 O), Ga at 1.93 Å (4 O), Ga at 2.02 Å (3 O), Ga at 2.23 Å (4 O)", "Bader_charge_e": -1.6}], "from_the_chosen_site_Å": 0.36, "film's_change": {"furthest_move": "Ga by 1.15 Å", "move_over_0.5_Å": "1 Ga", "bonds_broken": "1 Ga–O", "bonds_made": "1 Ga–O"}, "atoms_within_3.5_Å_xyz": "N 0.00 0.00 0.00; Ga -1.82 -0.15 0.58; Ga 1.01 1.64 -0.09; Ga 0.30 -1.79 0.89; Ga -0.84 0.03 -2.06; O -1.58 -1.85 1.21; O -0.27 1.86 -1.99; O -2.47 -0.45 -1.13; O 0.59 -1.01 -2.71; O 1.76 1.71 1.72; O 0.94 -3.06 -0.27; Ga 1.53 -2.36 -1.83; O 0.25 3.37 0.16; O -2.91 0.69 1.76", "its_own_atoms'_wavenumbers_cm⁻¹": [735, 523, 396], "formation_energy_eV": {"r²SCAN": 3.1, "HSE06": 2.86, "DD-PBE0": 2.4, "HISS": 2.7, "HSE06, relaxed": 2.82}, "of_which_the_images'_correction_in_r²SCAN_eV": 0.13, "to_add_for_a_free_energy_eV": {"against": "1 bar of N₂ and 0.2 bar of O₂", "100 °C": -0.05}}], "between_the_charges'_forms_in_r²SCAN_Å": {"+1 and 0": 0.9, "+1 and −1": 1.3, "0 and −1": 0.4}, "levels_from_the_conduction_edge_eV": {"(+1/−1)": {"r²SCAN": -1.47, "HSE06": -1.64, "DD-PBE0": -2.14, "HISS": -1.96, "HSE06, relaxed": -1.68}, "(+1/0)": {"r²SCAN": -1.47, "HSE06": -1.51, "DD-PBE0": -2.05, "HISS": -1.92, "HSE06, relaxed": -1.54}, "(0/−1)": {"r²SCAN": -1.46, "HSE06": -1.78, "DD-PBE0": -2.24, "HISS": -2.0, "HSE06, relaxed": -1.82}}, "those_levels_over_the_valence_edge_eV": {"(+1/−1)": {"r²SCAN": 0.81, "HSE06": 1.79, "DD-PBE0": 2.59, "HISS": 2.52, "HSE06, relaxed": 1.83}, "(+1/0)": {"r²SCAN": 0.81, "HSE06": 1.92, "DD-PBE0": 2.69, "HISS": 2.56, "HSE06, relaxed": 1.97}, "(0/−1)": {"r²SCAN": 0.82, "HSE06": 1.66, "DD-PBE0": 2.49, "HISS": 2.48, "HSE06, relaxed": 1.69}}, "correlation_energy_U,_the_second_electron's_level_less_the_first's_eV": {"r²SCAN": 0.0, "HSE06": -0.27, "DD-PBE0": -0.19, "HISS": -0.08, "HSE06, relaxed": -0.28}, "stablest_of_these_charges_at_the_conduction_edge,_before_any_hop": {"r²SCAN": "−1", "HSE06": "−1", "DD-PBE0": "−1", "HISS": "−1", "HSE06, relaxed": "−1"}, "those_methods_agree_on_it": true, "formation_energy_of_this_site's_bare_vacancy,_before_any_settling_elsewhere,_by_charge_eV": {"+2": {"r²SCAN": 4.77, "HSE06": 5.02, "DD-PBE0": 6.11, "HISS": 6.0, "HSE06, relaxed": 5.08}, "0": {"r²SCAN": 3.89, "HSE06": 3.69, "DD-PBE0": 3.77, "HISS": 4.01, "HSE06, relaxed": 3.69}}, "energy_of_filling_it_from_½N₂,_with_electrons_at_the_conduction_edge_eV": {"from charge 0 to −1": {"r²SCAN": -0.79, "HSE06": -0.83, "DD-PBE0": -1.37, "HISS": -1.31, "HSE06, relaxed": -0.86}, "from charge +2 to −1": {"r²SCAN": -1.67, "HSE06": -2.15, "DD-PBE0": -3.71, "HISS": -3.29, "HSE06, relaxed": -2.26}}, "note_on_the_runs": "A run of rough relaxations has up to four, with the time of all and the steps of the longest.", "run_times": ["rough r²SCAN relaxations of a search, in our DFT code, 31 runs (180 atoms): 78 to 1,889 s each on 4 vCPUs (AMD EPYC, Intel Xeon).", "relaxations with a learned potential, and not DFT, 2 runs (180 atoms): 5 to 6 s each on one shared H100.", "r²SCAN relaxation and single point, in our DFT code, 3 runs (180 atoms): 220 to 682 s each on 8 vCPUs (AMD EPYC, Intel Xeon).", "single points in HSE06, DD-PBE0, HISS, with the search for lower states, in our DFT code, 3 runs (180 atoms): 48 to 113 s each on one H100.", "HSE06 relaxation and single point, in our DFT code, 3 runs (180 atoms): 23 to 53 s each on one H100.", "r²SCAN force constants by finite differences, in our DFT code, 3 runs (180 atoms): 267 to 351 s each on 8 vCPUs (AMD EPYC).", "the molecule N₂ in each method, with its modes, in our DFT code (2 atoms): 323 s on 8 vCPUs (Intel Xeon).", "the molecule O₂ in each method, in our DFT code (2 atoms): 46 s on one H200.", "rough r²SCAN relaxations of a search, in our DFT code (180 atoms): 56 s on 8 vCPUs (AMD EPYC).", "r²SCAN relaxation and single point, in our DFT code (180 atoms): 20 s on one H200.", "single points in HSE06, DD-PBE0, HISS, with the search for lower states, in our DFT code (180 atoms): 40 s on one H200.", "HSE06 relaxation and single point, in our DFT code (180 atoms): 26 s on one H200.", "single points in r²SCAN, HSE06, DD-PBE0, HISS, with the search for lower states, in our DFT code (180 atoms): 137 s on one H200.", "single points in HSE06, with the search for lower states, in our DFT code (180 atoms): 42 s on one H200."]}